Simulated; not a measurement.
{"formula": "TiP2O7", "space_group": "P2_1/c", "property": "refractive index and optical absorption", "method": {"name": "r²SCAN by independent particles, moved to HSE06's gap, without excitons, local fields, phonons or spin–orbit coupling", "program": "dft", "known_error": "In our tests on 54 crystals with direct gaps over 1.2 eV, it missed the refractive index measured below the gap by 3% on average, while Abbe numbers were about a quarter too high, and absorption near the edge was often only half the measured."}, "notes": ["The onsets share the error of HSE06's gap. In our tests on 35 oxides of early transition metals to which it gave over 4 eV, HSE06's gap was always wider than the measured one, mostly an edge of absorption, by 1.0 eV on average.", "The remaining notes are on the crystal's structure and ground state.", "In a wide-gap oxide of Ti, V, Nb, Ta, Mo or W, the gap in r²SCAN is typically 0 to 15% below the measured edge of absorption, by our tests."], "values": {"refractive_index_at_long_wavelengths": 1.77, "electronic_permittivity": 3.15, "refractive_index_at_589_nm": 1.82, "refractive_index_at_589_nm_by_polarisation": {"along b": 1.8, "nearly perpendicular to the ab plane": 1.8, "at 5° from a": 1.85}, "birefringence_at_long_wavelengths": 0.04, "birefringence_at_589_nm": 0.047, "abbe_number": 25, "onset_of_direct_absorption_at_1_per_μm_eV": 4.74, "onset_above_band_gap_eV": 0.1, "onset_of_direct_absorption_at_10_per_μm_eV": 4.95, "direct_absorption_at_589_nm_per_μm": 0, "efficiency_of_an_ideal_solar_cell_0.5_μm_thick_by_direct_absorption_percent": 0.0}, "structure": {"cell": {"a": 5.065, "b": 12.515, "c": 9.523, "beta": 121.24}, "sites": [["Ti", "4e", 0.1198, 0.1498, 0.3427], ["P", "4e", 0.2905, 0.6917, 0.5635], ["P", "4e", 0.4023, 0.0225, 0.6952], ["O", "4e", 0.0395, 0.6811, 0.385], ["O", "4e", 0.1644, 0.5283, 0.225], ["O", "4e", 0.1849, 0.7416, 0.1583], ["O", "4e", 0.2687, 0.1128, 0.5713], ["O", "4e", 0.3418, 0.573, 0.6337], ["O", "4e", 0.4049, 0.2301, 0.9122], ["O", "4e", 0.4309, 0.0593, 0.3477]], "relaxed_in": "r²SCAN", "starting_structure": "a guess, made by putting other elements into another crystal's structure, and relaxing or resizing it with learned potentials"}, "ground_state": {"method": "r²SCAN", "program": "dft", "energy_above_hull_meV_per_atom": 0, "magnetic_order": "none"}, "notes_on_the_results": {"notes": ["Every transition is moved up by 1.30 eV, which makes the least direct gap 4.64 eV, as in HSE06. That is also its band gap.", "The transition across r²SCAN's least direct gap, at Γ, is forbidden or nearly so: its Kane energy 2|p|²/m is under 0.01 eV. The first transition at that point whose mean Kane energy is 1 eV or more lies 0.40 eV higher.", "Some polarisation reaches 1 per μm at 4.71 eV, and at 4.83 eV all of them do, a spread of 0.12 eV. The first polarisation lies at 3° from a and the last nearly perpendicular to the ab plane, 82° apart.", "Up to 12 eV, the mean ε₂, smoothed by 0.1 eV, has peaks of 4.8 at 5.3 eV, 1.5 at 7.8 eV, 1.8 at 9.0 eV and 1.2 at 10.5 eV."]}, "run_times": {"this_property": ["HSE06 single point with band energies (40 atoms, 12 k-points, bands at 7 k-points): 45 s on 16 vCPUs (AMD EPYC).", "r²SCAN single point with independent-particle optics (40 atoms, 36 k-points, 18-point k-mesh for the optics, 262 bands, k·p interpolation between the k-points): 51 s on 16 vCPUs (AMD EPYC).", "r²SCAN single point with independent-particle optics (40 atoms, 36 k-points, 1 k-point for the optics, 81 empty bands): 24 s on 16 vCPUs (AMD EPYC).", "Together these used 32 vCPU-minutes."]}}